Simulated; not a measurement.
{"material": "Zn(0001) on ZrSiO₄(101) (zircon structure)", "family": "metal films on oxides and halides", "design": {"metal": "Zn(0001)", "substrate": "ZrSiO4(101)"}, "interface": "Zn(0001) on ZrSiO₄(101) (zircon structure)", "metal_structure": "hcp", "model": "A clean film on a clean face, at 0 K. It is strained to a common cell with at least six of its atoms to a layer, and never to a smaller one or a multiple of that, even where the two lattices match, so it usually meets the face at many different sites. The work of adhesion is the work to part them, or twice the metal's surface energy if that is less. The contact angle follows from it by the Young–Dupré equation.", "method": "r²SCAN+rVV10 with PAW at 450 eV, in the DFT code. The learned potential PET-MAD searched for the face's reconstruction and the film's placing, and DFT relaxed the lowest that it found, with the ceramic's lower half held and the film's outer layers rigid. There is no dipole correction. The metal's surface energy is for the film's own strain, by r²SCAN+rVV10, with its own PAW datasets and a smooth cutoff centred on 360 eV. The crystal was strained in the plane as the film is, and its planes' spacing was relaxed. A slab of eight such planes, with one cell in the plane and so no room to reconstruct, was relaxed along its normal, and counted from that crystal. Left free, its planes had moved sideways by under 0.5 Å. With no strain that method gives 0.58 J/m², against 0.58 at 450 eV in the DFT code. Each material's crystal, the ceramic's surface energy and an insulator's band edges were calculated once beforehand, and aren't among this design's timed runs. The crystals and edges are from the DFT code, and a surface energy whose method isn't given above is from the DFT code.", "check_against_measurements": {"summary": "The work of adhesion was compared with published wetting, mostly read at second hand (Harding 1970, Ogino 1973, Li 1992, Gladkikh 2015, and others). Nearly all is of liquid drops, whose works were divided by 0.78, the median ratio of the liquids' measured tensions to the calculated surface energies. On 46 pairs, changes were 0.73 J/m² off, against 0.84 for predicting none, but changes of substrate alone were no better than predicting none, and Fe, Co and Ni on silica came out about 1 J/m² too low. So the least change is supported only for a change of metal. A single contact angle, fitted to all pairs, does better, at 0.60. Pairs that reacted in the laboratory were left out, though some are allowed here, such as Ti on MgO. The angle was not scored, and the height and the barrier are unchecked. Three pairs that were found later, on Y₂O₃ and BaTiO₃, were missed by 0.4 to 0.6 J/m², and leave those figures nearly as they are. Only 16 of the listed crystals were compared, so the rest are unchecked, as are films of Sb, Bi and compounds.", "properties": {"work of adhesion": {"bar": "missed, with an error in a change of 0.73 J/m² where at most 0.45 was allowed, and 73% of signs right where 80% were needed", "least_change_taken_as_resolved": "0.8 J/m²"}}, "failed": {"a work of adhesion's change between two substrates": "an error in a change of 0.68 J/m², against a bar of 0.45 and 0.60 for predicting no change"}}, "caution": "Some of these results are doubtful; see the notes after them.", "work_of_adhesion_J_per_m2": 0.94, "work_to_part_J_per_m2": 0.94, "work_to_part_before_sides_relax_J_per_m2": 1.56, "work_to_part_by_PET_MAD_J_per_m2": 0.88, "given_back_as_sides_relax_J_per_m2": {"film": 0.36, "ceramic": 0.26}, "contact_angle_degrees": 44, "metal_surface_energy_J_per_m2": 0.55, "ceramic_surface_energy_mean_of_both_faces_J_per_m2": 1.92, "first_layer_above_highest_ceramic_atom_angstrom": 2.31, "first_layer_to_nearest_ceramic_atom": {"Zn–Zr": {"least_angstrom": 2.9, "mean_angstrom": 3.21, "film_atoms": 16, "film_atoms_near_the_least": 11, "near_means_within_angstrom": 0.35}, "Zn–O": {"least_angstrom": 2.07, "mean_angstrom": 2.88, "film_atoms": 16, "film_atoms_near_the_least": 6, "near_means_within_angstrom": 0.35}, "Zn–Si": {"least_angstrom": 3.09, "mean_angstrom": 3.87, "film_atoms": 16, "film_atoms_near_the_least": 4, "near_means_within_angstrom": 0.35}}, "in_the_top_angstrom_of_a_cell_of_the_bare_face": "4 O, 1 Zr and 1 Si", "area_angstrom2": 88.3, "film_principal_strains": [-0.017, -0.0534], "angle_as_laid_between_film_shortest_in_plane_bond_and_face_shortest_repeat_degrees": 7.5, "k_mesh": [3, 3, 1], "electron_barrier_with_HSE06_edges_eV": 2.61, "ceramic_HSE06_gap_on_its_mesh_eV": 6.51, "barrier_range_over_the_middle_atoms_eV": 0.7, "barrier_definition": "The bulk's HSE06 conduction edge, lined up on the electrostatic potential at the slab's middle atoms, less the slab's r²SCAN+rVV10 Fermi level. The range is the span of those atoms' line-ups. That span is between single sites of a thin, relaxed slab, and isn't the mean's error. In 173 test designs the innermost atoms alone moved the mean by at most about 0.25 eV.", "bulk_HSE06_and_r2SCAN_edges_seconds_on_16_CPUs": 24, "structure_relaxed_by_PET_MAD": {"cell_angstrom": [[-7.16, 5.308, 0.0], [-2.322, -10.616, 0.0], [0.0, 0.0, 28.387]], "elements": ["Zr", "Zr", "Zr", "O", "O", "O", "O", "O", "O", "O", "O", "O", "O", "O", "O", "Si", "Si", "Si", "Si", "Si", "Si", "O", "O", "O", "O", "O", "O", "O", "O", "O", "O", "O", "O", "Zr", "Zr", "Zr", "Zr", "Zr", "Zr", "O", "O", "O", "O", "O", "O", "O", "O", "O", "O", "O", "O", "Si", "Si", "Si", "Si", "Si", "Si", "O", "O", "O", "O", "O", "O", "O", "O", "O", "O", "O", "O", "Zr", "Zr", "Zr", "Zn", "Zn", "Zn", "Zn", "Zn", "Zn", "Zn", "Zn", "Zn", "Zn", "Zn", "Zn", "Zn", "Zn", "Zn", "Zn", "Zn", "Zn", "Zn", "Zn", "Zn", "Zn", "Zn", "Zn", "Zn", "Zn", "Zn", "Zn", "Zn", "Zn", "Zn", "Zn", "Zn", "Zn", "Zn", "Zn", "Zn", "Zn", "Zn", "Zn", "Zn", "Zn", "Zn", "Zn", "Zn", "Zn", "Zn", "Zn", "Zn", "Zn", "Zn", "Zn", "Zn", "Zn", "Zn", "Zn", "Zn", "Zn", "Zn", "Zn", "Zn", "Zn", "Zn", "Zn"], "positions_angstrom": [[-3.127, -3.85, 5.588], [-4.74, 1.458, 5.588], [-8.674, -3.85, 5.588], [-2.134, -2.098, 5.5], [-6.069, -7.406, 5.5], [-7.682, -2.098, 5.5], [-0.579, -0.001, 5.5], [-4.514, -5.309, 5.5], [-6.127, -0.001, 5.5], [-6.362, 2.661, 5.89], [-3.137, -7.955, 5.89], [-4.75, -2.647, 5.89], [-1.56, -5.011, 6.271], [-3.173, 0.297, 6.271], [-7.108, -5.011, 6.271], [-1.833, -0.696, 6.243], [-5.768, -6.004, 6.243], [-7.381, -0.696, 6.243], [-4.689, -2.692, 7.475], [-6.302, 2.616, 7.475], [-3.076, -8.001, 7.475], [-3.359, -3.679, 7.636], [-4.972, 1.629, 7.636], [-8.907, -3.679, 7.636], [-1.708, -0.789, 7.909], [-5.643, -6.097, 7.909], [-7.256, -0.789, 7.909], [-7.579, 2.037, 8.271], [-4.353, -8.579, 8.271], [-5.966, -3.271, 8.271], [-4.506, -1.303, 8.271], [-6.119, 4.005, 8.271], [-2.894, -6.611, 8.271], [-1.839, -4.806, 8.592], [-3.452, 0.502, 8.592], [-7.386, -4.806, 8.592], [-0.731, -1.514, 9.64], [-4.669, -6.821, 9.644], [-6.284, -1.512, 9.639], [-3.591, -5.044, 10.074], [-5.209, 0.277, 10.058], [-9.138, -5.032, 10.083], [-2.14, -3.055, 10.061], [-3.742, 2.252, 10.089], [-7.697, -3.049, 10.049], [-2.419, -0.204, 10.308], [-6.367, -5.556, 10.332], [-8.015, -0.231, 10.325], [-6.372, 2.67, 10.708], [-3.169, -7.955, 10.738], [-4.772, -2.659, 10.678], [-3.447, -3.619, 10.832], [-5.06, 1.685, 10.843], [-8.995, -3.604, 10.838], [-2.353, -0.315, 11.937], [-6.295, -5.618, 11.972], [-7.901, -0.306, 11.957], [-1.064, -1.319, 12.014], [-4.968, -6.571, 12.101], [-6.591, -1.292, 11.986], [-3.386, -3.665, 12.455], [-4.988, 1.629, 12.464], [-8.897, -3.64, 12.462], [-3.689, -0.91, 12.599], [-7.582, -6.252, 12.696], [-1.998, -6.28, 12.734], [-7.634, 1.098, 12.706], [-2.066, 1.046, 12.766], [-6.134, -4.166, 12.681], [-6.671, 2.95, 12.807], [-3.479, -7.724, 12.858], [-5.062, -2.379, 12.78], [-14.007, -0.338, 15.594], [-10.278, -2.882, 15.773], [-9.295, -5.231, 15.599], [-8.303, -7.776, 15.744], [-12.932, -2.681, 15.615], [-11.72, -4.788, 14.903], [-10.85, -7.247, 15.406], [-9.836, -9.594, 14.939], [-8.752, -11.924, 15.278], [-14.271, -4.551, 14.277], [-13.335, -6.742, 15.437], [-12.396, -9.165, 14.471], [-11.283, -11.582, 14.931], [-7.716, -3.769, 14.052], [-14.812, -8.888, 15.564], [-11.427, -0.566, 15.466], [-7.991, -4.706, 18.135], [-11.594, -2.046, 18.007], [-10.535, -4.377, 17.944], [-9.517, -6.707, 17.97], [-14.13, -1.762, 17.967], [-13.071, -4.089, 18.138], [-12.039, -6.36, 17.689], [-10.989, -8.7, 17.895], [-9.984, -10.976, 17.323], [-8.48, -9.09, 18.17], [-14.583, -6.013, 17.76], [-13.502, -8.331, 18.175], [-12.417, -10.668, 18.086], [-9.018, -2.357, 18.12], [-8.895, -13.307, 17.8], [-12.628, 0.286, 17.826], [-13.996, -0.281, 20.517], [-10.416, -2.935, 20.517], [-9.364, -5.258, 20.517], [-8.311, -7.58, 20.517], [-12.944, -2.604, 20.517], [-11.892, -4.926, 20.517], [-10.839, -7.248, 20.517], [-9.787, -9.57, 20.517], [-8.735, -11.892, 20.517], [-14.42, -4.594, 20.517], [-13.367, -6.916, 20.517], [-12.315, -9.239, 20.517], [-11.262, -11.561, 20.517], [-7.888, -3.267, 20.517], [-14.843, -8.907, 20.517], [-11.468, -0.613, 20.517], [-8.029, -4.705, 22.887], [-11.61, -2.051, 22.887], [-10.557, -4.373, 22.887], [-9.505, -6.695, 22.887], [-14.137, -1.719, 22.887], [-13.085, -4.041, 22.887], [-12.033, -6.363, 22.887], [-10.98, -8.686, 22.887], [-9.928, -11.008, 22.887], [-8.452, -9.017, 22.887], [-14.561, -6.032, 22.887], [-13.508, -8.354, 22.887], [-12.456, -10.676, 22.887], [-9.082, -2.382, 22.887], [-8.876, -13.33, 22.887], [-12.662, 0.272, 22.887]]}, "structure_relaxed_by_DFT": {"cell_angstrom": [[-7.16, 5.308, 0.0], [-2.322, -10.616, 0.0], [0.0, 0.0, 28.387]], "elements": ["Zr", "Zr", "Zr", "O", "O", "O", "O", "O", "O", "O", "O", "O", "O", "O", "O", "Si", "Si", "Si", "Si", "Si", "Si", "O", "O", "O", "O", "O", "O", "O", "O", "O", "O", "O", "O", "Zr", "Zr", "Zr", "Zr", "Zr", "Zr", "O", "O", "O", "O", "O", "O", "O", "O", "O", "O", "O", "O", "Si", "Si", "Si", "Si", "Si", "Si", "O", "O", "O", "O", "O", "O", "O", "O", "O", "O", "O", "O", "Zr", "Zr", "Zr", "Zn", "Zn", "Zn", "Zn", "Zn", "Zn", "Zn", "Zn", "Zn", "Zn", "Zn", "Zn", "Zn", "Zn", "Zn", "Zn", "Zn", "Zn", "Zn", "Zn", "Zn", "Zn", "Zn", "Zn", "Zn", "Zn", "Zn", "Zn", "Zn", "Zn", "Zn", "Zn", "Zn", "Zn", "Zn", "Zn", "Zn", "Zn", "Zn", "Zn", "Zn", "Zn", "Zn", "Zn", "Zn", "Zn", "Zn", "Zn", "Zn", "Zn", "Zn", "Zn", "Zn", "Zn", "Zn", "Zn", "Zn", "Zn", "Zn", "Zn", "Zn", "Zn", "Zn", "Zn"], "positions_angstrom": [[-3.127, -3.85, 5.588], [-4.74, 1.458, 5.588], [-8.674, -3.85, 5.588], [-2.134, -2.098, 5.5], [-6.069, -7.406, 5.5], [-7.682, -2.098, 5.5], [-0.579, -0.001, 5.5], [-4.514, -5.309, 5.5], [-6.127, -0.001, 5.5], [-6.362, 2.661, 5.89], [-3.137, -7.955, 5.89], [-4.75, -2.647, 5.89], [-1.56, -5.011, 6.271], [-3.173, 0.297, 6.271], [-7.108, -5.011, 6.271], [-1.833, -0.696, 6.243], [-5.768, -6.004, 6.243], [-7.381, -0.696, 6.243], [-4.689, -2.692, 7.475], [-6.302, 2.616, 7.475], [-3.076, -8.001, 7.475], [-3.359, -3.679, 7.636], [-4.972, 1.629, 7.636], [-8.907, -3.679, 7.636], [-1.708, -0.789, 7.909], [-5.643, -6.097, 7.909], [-7.256, -0.789, 7.909], [-7.579, 2.037, 8.271], [-4.353, -8.579, 8.271], [-5.966, -3.271, 8.271], [-4.506, -1.303, 8.271], [-6.119, 4.005, 8.271], [-2.894, -6.611, 8.271], [-1.839, -4.806, 8.592], [-3.452, 0.502, 8.592], [-7.386, -4.806, 8.592], [-0.721, -1.522, 9.656], [-4.663, -6.824, 9.66], [-6.275, -1.518, 9.653], [-3.582, -5.038, 10.054], [-5.197, 0.275, 10.035], [-9.124, -5.031, 10.068], [-2.147, -3.057, 10.044], [-3.744, 2.243, 10.072], [-7.698, -3.051, 10.027], [-2.414, -0.211, 10.279], [-6.362, -5.546, 10.296], [-8.007, -0.224, 10.293], [-6.368, 2.655, 10.68], [-3.169, -7.971, 10.71], [-4.777, -2.668, 10.662], [-3.452, -3.618, 10.83], [-5.06, 1.677, 10.839], [-8.988, -3.606, 10.835], [-2.35, -0.335, 11.912], [-6.288, -5.606, 11.943], [-7.903, -0.298, 11.929], [-1.042, -1.323, 11.962], [-4.958, -6.574, 12.022], [-6.591, -1.285, 11.941], [-3.389, -3.676, 12.448], [-5.001, 1.596, 12.455], [-8.883, -3.626, 12.454], [-3.675, -0.961, 12.546], [-7.573, -6.28, 12.619], [-2.018, -6.276, 12.657], [-7.64, 1.113, 12.654], [-2.068, 1.039, 12.71], [-6.117, -4.162, 12.635], [-6.656, 2.939, 12.804], [-3.481, -7.736, 12.835], [-5.081, -2.389, 12.793], [-14.028, -0.314, 15.422], [-10.281, -2.913, 15.674], [-9.326, -5.252, 15.427], [-8.314, -7.734, 15.663], [-12.938, -2.628, 15.432], [-11.798, -4.804, 14.882], [-10.888, -7.24, 15.361], [-9.874, -9.574, 14.95], [-8.791, -11.897, 15.243], [-14.362, -4.539, 14.38], [-13.364, -6.766, 15.413], [-12.412, -9.17, 14.471], [-11.306, -11.573, 14.873], [-7.78, -3.525, 14.2], [-14.843, -8.879, 15.527], [-11.451, -0.561, 15.402], [-8.02, -4.682, 17.847], [-11.607, -2.037, 17.823], [-10.549, -4.368, 17.854], [-9.518, -6.694, 17.829], [-14.136, -1.736, 17.839], [-13.088, -4.058, 17.843], [-12.036, -6.345, 17.694], [-10.986, -8.69, 17.779], [-9.964, -10.98, 17.407], [-8.474, -9.063, 17.952], [-14.579, -6.007, 17.708], [-13.492, -8.332, 17.905], [-12.44, -10.655, 17.858], [-9.048, -2.345, 17.908], [-8.889, -13.288, 17.798], [-12.658, 0.293, 17.762], [-13.998, -0.272, 20.247], [-10.417, -2.926, 20.247], [-9.365, -5.248, 20.247], [-8.313, -7.57, 20.247], [-12.945, -2.594, 20.247], [-11.893, -4.916, 20.247], [-10.841, -7.239, 20.247], [-9.788, -9.561, 20.247], [-8.736, -11.883, 20.247], [-14.421, -4.585, 20.247], [-13.368, -6.907, 20.247], [-12.316, -9.229, 20.247], [-11.264, -11.551, 20.247], [-7.89, -3.258, 20.247], [-14.844, -8.897, 20.247], [-11.47, -0.604, 20.247], [-8.03, -4.695, 22.618], [-11.611, -2.041, 22.618], [-10.558, -4.363, 22.618], [-9.506, -6.686, 22.618], [-14.139, -1.709, 22.618], [-13.086, -4.032, 22.618], [-12.034, -6.354, 22.618], [-10.982, -8.676, 22.618], [-9.929, -10.998, 22.618], [-8.454, -9.008, 22.618], [-14.562, -6.022, 22.618], [-13.51, -8.344, 22.618], [-12.457, -10.667, 22.618], [-9.083, -2.373, 22.618], [-8.877, -13.321, 22.618], [-12.663, 0.281, 22.618]]}, "notes_on_the_results": {"warnings": ["The first layer has been pulled out of shape. For 3 of its 16 Zn, the nearest atom of the film's other layers is 3.63 to 3.83 Å away, against 2.78 Å as it was laid. Parting the film just behind that layer wasn't calculated.", "To fit the cell, the film's area is reduced by over 5%. The metal's surface energy is that strained film's. The comparison with measurements used unstrained ones, so it doesn't test this one.", "The work to part, the contact angle and any cap on the work of adhesion are the strained film's too. A thick film or a drop would shed the strain, and its values would need a less strained cell.", "In every placing that PET-MAD tried, some atom left its layer, so this interface is not abrupt."]}, "run_times": ["search of a film's placings with PET-MAD (136 atoms): 117 s on 16 vCPUs (Intel Xeon).", "r²SCAN+rVV10 relaxation of a slab, 5 runs (64 to 136 atoms): 70 to 597 s each on 16 vCPUs (AMD EPYC).", "r²SCAN+rVV10 levels of a slab (136 atoms): 140 s on 16 vCPUs (Intel Xeon).", "r²SCAN+rVV10 relaxation of a metal's crystal and slab, 4 runs (2 to 8 atoms): 11 to 37 s each on 16 vCPUs (AMD EPYC, Intel Xeon)."]}